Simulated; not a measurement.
{"formula": "Sc(TeO3)F", "space_group": "Pnna", "property": "orbital make-up of the electronic states", "method": {"name": "r²SCAN, with Löwdin's projections of the states", "program": "our DFT code", "known_error": "In our tests on 61 crystals, our DFT code and VASP agreed within 0.05 eV on a centre and 1 point on a share nine times in ten, but another choice of orbitals often changes a share by 10 to 60% of itself, and typically moves a centre by 0.1 eV, or by 0.3 for an early metal's d and 0.7 for a metal's p."}, "notes": ["Our DFT code projects the states on free atoms' orbitals, made orthogonal by Löwdin's method, and our own script averages over energy, so counts and shares are approximate.", "A shell's centre is the mean energy of the middle 80% of its filled states, over all its element's atoms, and its marks are the means around their 10% and 90% points. Its count includes its share of the bonds, so a formally empty shell has one too.", "What a shell has below the lowest energy that is counted, as in the 2s bands of N, O and F, is left out, so its count can be short.", "Energies are from the valence-band top, and states are counted down to −12 eV, or −17 for Te 5s. A shell may have gaps between its marks, so its centre is a mean and needn't be a level. Weight in a distant band can pull a mark far out, and the centre too.", "The shares of the highest filled and the lowest empty state are means over any states that are degenerate with them. Those within 0.3 eV can differ, since a flatter band nearby can outweigh that state.", "The rest of the states lies in shells that aren't named, such as most elements' outer s, or in no orbital, as between the atoms. Most metals' empty p shells aren't projected on, so their neighbours' counts and shares take in part of that weight.", "The d shell of Sc is wide enough to take in part of the neighbours' states, so its weight in the filled states can be too high.", "These states are calculated without spin–orbit coupling, which would split Te 5p.", "The remaining notes are on the crystal's structure and ground state.", "The gap in r²SCAN is typically 20 to 30% too narrow, by our tests."], "structure": {"cell": {"a": 5.796, "b": 22.125, "c": 5.538}, "sites": [["Sc", "4c", 0.25, 0, 0.1776], ["Sc", "4d", 0.072, 0.25, 0.25], ["Te", "8e", 0.2067, 0.6076, 0.8046], ["O", "8e", 0.0455, 0.1606, 0.3508], ["O", "8e", 0.0561, 0.5505, 0.5948], ["O", "8e", 0.1367, 0.5608, 0.0749], ["F", "8e", 0.1849, 0.7315, 0.5019]], "relaxed_in": "r²SCAN", "starting_structure": "a measured one from the Crystallography Open Database"}, "values": {"filled_shells": {"Sc 3d": {"electrons_per_atom": 1.1, "centre_eV": -3.67, "lower_mark_eV": -5.7, "upper_mark_eV": -1.3}, "Te 5s": {"electrons_per_atom": 1.4, "centre_eV": -7.87, "lower_mark_eV": -9.9, "upper_mark_eV": -0.7}, "Te 5p": {"electrons_per_atom": 1.9, "centre_eV": -4.22, "lower_mark_eV": -5.4, "upper_mark_eV": -1.0}, "O 2p": {"electrons_per_atom": 5.0, "centre_eV": -2.61, "lower_mark_eV": -5.5, "upper_mark_eV": -0.9}, "F 2p": {"electrons_per_atom": 5.6, "centre_eV": -4.22, "lower_mark_eV": -5.4, "upper_mark_eV": -3.3}}, "shares_within_0.3_eV_of_the_valence_band_top_percent": {"O 2p": 68, "Te 5s": 14, "Te 5p": 13, "Sc 3d": 2, "F 2p": 1, "the rest": 3}, "shares_within_0.3_eV_of_the_conduction_band_bottom_percent": {"Te 5p": 53, "O 2p": 13, "Sc 3d": 13, "the rest": 20}, "shares_of_the_highest_filled_state_percent": {"O 2p": 68, "Te 5s": 14, "Te 5p": 13, "Sc 3d": 1, "F 2p": 1, "the rest": 3}, "shares_of_the_lowest_empty_state_percent": {"Te 5p": 53, "O 2p": 14, "Sc 3d": 10, "the rest": 23}}, "ground_state": {"method": "r²SCAN", "program": "our DFT code", "energy_above_hull_meV_per_atom": 0, "magnetic_order": "none"}, "run_times": {"this_property": ["Our DFT code, r²SCAN single point with density of states (48 atoms, 75 k-points, 300-point k-mesh for the density of states): 2.3 min on 16 vCPUs (AMD EPYC)."]}}